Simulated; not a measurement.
{"formula": "Ni5Sb", "space_group": "Cmmm", "property": "relaxed structure and formation energy", "method": {"name": "r²SCAN", "program": "dft", "known_error": "On magnetic metals in our tests, it missed measured formation enthalpies by 0.08 eV per atom and volumes by 2% on average. Its competing phases and elements may have used any of our builds. Put on one zero, their energies agreed within 0.13 meV per atom in nine of ten, but about one magnetic run in fifty ended in another state."}, "notes": ["A learned potential took the relaxation's first steps, and DFT finished it. No distortion of lower symmetry was looked for, except any that an order of spins or orbitals brings, so the crystal may be unstable against one.", "The values with spin–orbit coupling rest on a further run, with no atom moved and the spins started along c. All the others leave it out.", "The hull is built from a list of measured and predicted phases of these elements, in the same method. Most of those were relaxed by a learned potential and then loosely by DFT, which in a few left the potential's cell as it was.", "In our tests the cohesive energies of 22 transition metals missed by 0.4 eV per atom on average, and a compound carries its elements' errors in proportion.", "The states at the Fermi level are averaged over about 0.1 eV.", "A label such as Ni1 counts that element's sites, in the structure's order.", "The formation energy is relative to ferromagnetic fcc Ni and rhombohedral Sb."], "caution": "Some of these results are doubtful; see the notes after them.", "values": {"formation_energy_eV_per_atom": -0.024, "energy_above_hull_meV_per_atom": 61, "cohesive_energy_eV_per_atom": 4.33, "band_gap_eV": 0.0, "states_at_fermi_level_per_eV_per_atom": 1.16, "unenhanced_sommerfeld_coefficient_mJ_per_K2_per_mol_of_atoms": 2.73, "density_g_per_cm3": 9.67, "volume_Å3_per_atom": 11.89, "magnetic_order": "ferromagnetic", "kind_of_order_is_decided_in_this_method": true, "net_moment_μB_per_formula_unit": 1.5, "formation_energy_with_spin_orbit_eV_per_atom": -0.022, "band_gap_with_spin_orbit_eV": 0.0, "states_at_fermi_level_with_spin_orbit_per_eV_per_atom": 1.16, "dimensions_of_bonding": 3, "is_polar": false, "nearest_neighbours_Å": {"Ni–Ni": 2.46, "Ni–Sb": 2.58}, "neighbours": {"Ni1": "4 Sb at 2.58 Å and 8 Ni (4 at 2.58 and 4 at 2.61 Å) [cuboctahedron]", "Ni2": "10 Ni (4 at 2.46, 4 at 2.58 and 2 at 2.61 Å) and 2 Sb at 2.60 Å [cuboctahedron]", "Ni3": "10 Ni (2 at 2.46, 2 at 2.49 and 6 at 2.58 Å) and 2 Sb at 2.59 Å [cuboctahedron]", "Sb": "12 Ni (4 at 2.58, 4 at 2.59 and 4 at 2.60 Å) [cuboctahedron]"}, "shortest_distances_of_other_pairs_Å": {"Sb–Sb": 3.64}, "lowest_mixture_of_other_formulas": [{"formula": "Ni", "share_of_atoms": 0.667}, {"formula": "NiSb", "space_group": "P6_3/mmc", "share_of_atoms": 0.333, "formation_energy_eV_per_atom": -0.255, "structure_is_from": "the Materials Project"}], "energy_above_that_mixture_meV_per_atom": 61}, "structure": {"cell": {"a": 3.666, "b": 10.689, "c": 3.64}, "sites": [["Ni", "2a", 0, 0, 0], ["Ni", "4i", 0, 0.3265, 0], ["Ni", "4j", 0, 0.1715, 0.5], ["Sb", "2c", 0.5, 0, 0.5]], "relaxed_in": "r²SCAN", "before_relaxation": {"source": "a calculated one from the Alexandria database", "space_group": "Cmmm", "cell": {"a": 3.71, "b": 10.733, "c": 3.688}, "sites": [["Ni", "2a", 0, 0, 0], ["Ni", "4i", 0, 0.3271, 0], ["Ni", "4j", 0, 0.1714, 0.5], ["Sb", "2c", 0.5, 0, 0.5]]}}, "notes_on_the_results": {"notes": ["Another structure of this formula, one from Alexandria in space group C2/m, lies 7 meV per atom below the crystal. That structure has a formation energy of −0.031 eV per atom and 11.9 Å³ per atom, and is listed with 6 atoms in its primitive cell. On its own mesh of k-points, that structure's gap is zero in r²SCAN (a full calculation may find another magnetic order).", "DFT often gives a metal weak moments that the real one lacks, so this one's may not be real."]}, "run_times": {"relaxation_and_ground_state": ["The learned potential PET-OMat, first guess at the structure, which DFT may not use (6 atoms): 8 s on 4 vCPUs (Intel Xeon).", "r²SCAN single point, 20 runs: from 10 s (6 atoms, 480 k-points, light settings) to 36 s (6 atoms, 1,200 k-points, spin-polarised) on 4 vCPUs (AMD EPYC), summing to 6.7 min.", "r²SCAN single point, 14 runs (spin-polarised): from 6 s (12 atoms, 240 k-points, light settings) to 56 s (12 atoms, 768 k-points) on 16 vCPUs, summing to 3.9 min.", "r²SCAN relaxation, 2 runs (spin-polarised): 11 s (6 atoms, 540 k-points, 6 steps) and 32 s (12 atoms, 270 k-points, 5 steps) on 16 vCPUs (AMD EPYC).", "r²SCAN relaxation (12 atoms, 294 k-points, spin-polarised, 6 steps): 13 min on 16 vCPUs (AMD EPYC).", "r²SCAN single point (12 atoms, 768 k-points, spin-polarised): 79 s on 16 vCPUs (AMD EPYC).", "r²SCAN single point with band energies (6 atoms, 1,536 k-points, bands at 485 k-points, spin-polarised): 20 s on 16 vCPUs (AMD EPYC).", "r²SCAN single point with density of states (6 atoms, 256 k-points, 2,048-point k-mesh for the density of states, spin-polarised): 10 s on 16 vCPUs (AMD EPYC).", "r²SCAN+SOC single point with density of states (6 atoms, 256 k-points, 2,048-point k-mesh for the density of states): 28 s on 16 vCPUs (AMD EPYC).", "Together these used 5.8 vCPU-hours."]}}